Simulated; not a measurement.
{"formula": "ScCrNi4", "space_group": "F-43m", "property": "magnetocrystalline anisotropy and orbital moments", "method": {"name": "r²SCAN with spin–orbit coupling, by second variation with a local stand-in for r²SCAN's exchange–correlation kernel in the spins' response", "program": "dft", "known_error": "We haven't tested its orbital moments against measurements."}, "notes": ["Orbital moments are means over a site's atoms, within atomic spheres, in second variation, and positive where parallel to the atom's spin.", "The finest k-mesh has 512 points, with 54 empty bands and a smearing of 0.1 eV.", "The remaining notes are on the crystal's structure and ground state.", "r²SCAN puts the magnetic metals Cr, Fe and Co too low in energy beside many of their compounds, so one that has been made can seem unstable, most of all where that element is among its competing phases.", "r²SCAN can give a metal moments that are too large, or that the real one lacks, and can choose the wrong order."], "caution": "The crystal's structure or ground state is in some doubt; see the notes after the results.", "values": {"anisotropy_constant_MJ_per_m3": null, "spin_magnetisation_T": 0.87, "orbital_moments_μB": {"spins along a": {"Cr": -0.019, "Ni": 0.034}}}, "structure": {"cell": {"a": 6.738}, "sites": [["Sc", "4a", 0, 0, 0], ["Cr", "4c", 0.25, 0.25, 0.25], ["Ni", "16e", 0.6245, 0.6245, 0.6245]], "relaxed_in": "r²SCAN", "starting_structure": "a calculated one from the Alexandria database"}, "ground_state": {"method": "r²SCAN", "program": "dft", "energy_above_hull_meV_per_atom": 21, "magnetic_order": "ferromagnetic", "kind_of_order_is_decided_in_this_method": false}, "notes_on_the_results": {"notes": ["Spin–orbit coupling is added to the collinear state by second variation. In r²SCAN the spin moments within atomic spheres are Cr 3.53, Ni 0.52 μB.", "The crystal and its order are cubic, so to second order in the coupling no direction is favoured. The fourth-order constant that is left isn't calculated. In a metal it is usually some hundredths of a MJ/m³, but can be much more where an atom has a large orbital moment.", "The remaining notes are on the crystal's structure and ground state.", "The magnetic order is undecided, since the lowest states are too close to rank with confidence."]}, "run_times": {"this_property": ["r²SCAN single point with force-theorem magnetic anisotropy (6 atoms, 8×8×8 k-mesh, spin-polarised): 98 s on 4 vCPUs (Intel Xeon)."]}}